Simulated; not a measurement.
{"fragment": "SiCl4", "formula": "SiCl4", "covered_by": "F*, 12 in the cell, or 12.3 a nm²", "face": "CsCl-type RuSi(110)", "about": "Part of a network of reactions for the thermal atomic layer deposition of RuSi on itself. The slab was cut from the crystal at rev-vdW-DF2's lattice (a = 2.931 Å), and is 6.3 Å thick, with its lowest 50% of atoms held and Ru and Si outermost. In rev-vdW-DF2 it had the lowest surface energy of 8 endings of 5 low-index faces that aren't polar, each in its smallest cell, at chemical potentials midway between those of the film's equilibria with its two neighbouring solids. In rev-vdW-DF2's tests of this slab with Cl, CO and an adatom, a finer k-mesh than the energies' moved an energy of adsorption by up to 0.03 eV (1.5%), a wider cell (where the site was the same) by 0.02 eV (1.1%), and more held layers by 0.04 eV (2.2%), where the percentages are of those energies' mean size. The film is taken to be this form of the crystal, though it may grow in another, or be amorphous.", "method": "Plane-wave PAW DFT in our DFT code. rev-vdW-DF2 made the structures and vibrations, from starts that learned potentials proposed, and r²SCAN+rVV10, optB88-vdW and RPBE are single points on those structures. optB88-vdW is close kin to rev-vdW-DF2, so their agreement shows little. RPBE has no dispersion, so it binds large fragments too weakly, to the slab and to each other. A star marks what is adsorbed. Energies are electronic, with no zero-point energy unless they say so. PET-MAD ran with D3 dispersion. The slab is Ru32Si32, with its lowest 32 atoms held, in a cell of 0.97 nm² by 27.5 Å, with a dipole correction. Its k-mesh is 2×2 shifted for structures and 3×3 for energies, which are extrapolated from a Gaussian smearing of 0.2 eV. Each energy had a search for lower electronic states. rev-vdW-DF2's also tested for a magnet, and the other methods have spin only where it found one. In a bond or a structure the slab's atoms are marked (s) and the layer's (l), and z is from the slab's highest atom under the layer alone. Atoms count as bonded within 1.22 times the sum of their covalent radii plus 0.1 Å, and hollows of different stacking aren't told apart. Wavenumbers are with the slab held still, so by the reduced mass the stretch of a bond to one of its atoms is too low, by up to about half where that atom is much the lighter. The layer is held still too, so the stretch of a heavy atom's bond to one of its light atoms can be several times too low. The layer's copies are spectators, and whatever the equation names is added to them. Every structure has that same count, which stay whole on the slab but are arranged anew, and its energy is taken against the layer alone, as its own search arranged it, which needn't be the lowest way. What is added can squeeze the spectators into the rest of a small cell, which can cost more than on a wide face at this coverage. Only a metal atom that is added, bare or in a complex, may bond to spectators, and not if one of its ligands is their like. Any other bond to one counts as another species, and so as another step. Whether such a layer would form, or last at a process's temperature, isn't tested here.", "the_layer_alone_in_rev-vdW-DF2": {"copies_by_their_bonds": {"F to 1 Si": 10, "F to 1 Ru and 1 Si": 2}, "it_rebuilds_the_face": "It moves atoms of the slab by up to about 1.7 Å."}, "known_errors": ["Against 9 binding energies of H, O and small molecules on Ru, Rh and Ir, derived from measurements, the mean absolute error was 0.33 eV (29% of the mean size) in rev-vdW-DF2, 0.49 (43%) in r²SCAN+rVV10, 0.33 (29%) in optB88-vdW and 0.29 (25%) in RPBE. In rev-vdW-DF2, all of them were too strong. RPBE's error is mostly that of NH₃ and two alkanes, which it binds too weakly or not at all. In rev-vdW-DF2, 7 differences between them of over 0.2 eV (0.61 on average) were 25% off, and 100% had the right sign. So rev-vdW-DF2 missed our pass mark (0.2 eV and 25%, with differences under 50% off and 85% right in sign). Trends between faces are barely tested. No measured case had a halogen, a precursor or a large ligand, or was on Mo or a compound.", "That check is of clean faces. Among spectators only two values were checked, water's binding among O on Ru and CO's barrier to burning among O on Rh (with 0.44 of a layer, against the measured 0.5), and the mean absolute error was 0.18 eV (20% of the mean size) in rev-vdW-DF2, 0.33 (37%) in r²SCAN+rVV10, 0.18 (21%) in optB88-vdW and 0.27 (30%) in RPBE. These are too few for a pass.", "A lower arrangement may exist. A fragment that is no step's reactant has seldom had such a start.", "Of 161 random states and tops on covered faces, a search twice as long from another seed found one lower by over 0.1 eV for 29 (18%), by 1.12 eV at most, and only a higher one for 25. It found one for 1 of the 2 that had none.", "In 14 random cases with no spin in the narrower cells, VASP's r²SCAN+rVV10 gave the saddles' heights over their two ends within 0.008 eV of this program's on average (1.0% of their mean size), and 0.04 eV at worst."], "search": "The learned potential PET-MAD relaxed 112 starts, and then 64 changes to the lowest. The starts brought the free molecule down onto the layer or into a hole in it, or took its poses from the clean face, so a lower form may lie behind a barrier. Some were set aside, as one of the slab's atoms left its site (4 starts); a spectator rose out of contact with the slab (2 starts). Another learned potential relaxed the lowest again. DFT relaxed 5 of the proposed structures.", "reaction": "SiCl4(g) → SiCl4*", "its_energy_eV": {"covered": {"rev-vdW-DF2": -0.34, "r²SCAN+rVV10": -0.41, "optB88-vdW": -0.5, "RPBE": 0.2, "range": "0.70 eV, 193% of their mean size (0.16 eV without RPBE)", "signs": "differ, but only by RPBE's"}, "clean": {"rev-vdW-DF2": -0.42, "r²SCAN+rVV10": -0.52, "optB88-vdW": -0.51, "RPBE": 0.4}}, "rise_from_the_clean_face_eV": {"rev-vdW-DF2": 0.08, "r²SCAN+rVV10": 0.11, "optB88-vdW": 0.0, "RPBE": -0.2, "range": "0.31 eV, of values near zero (0.11 eV without RPBE)", "signs": "differ, but only by RPBE's"}, "in_rev-vdW-DF2": {"bonded": "it lies clear of the slab", "bonded_on_the_clean_face": "no bond to the slab", "bonds_to_the_slab_Å": "none, and the nearest contact is 3.90 Å", "own_bonds_Å": {"Cl1–Si2": 2.04, "Si2–Cl3": 2.03, "Si2–Cl4": 2.03, "Si2–Cl5": 2.04}, "bader_charge_e": 0.04, "bader_charges_e": {"Cl1": -0.71, "Si2": 2.87, "Cl3": -0.71, "Cl4": -0.7, "Cl5": -0.7}, "work_function_eV": {"the_layer_alone": 7.05, "with_it": 6.94}, "wavenumbers_cm-1": "10 22 26 35 42 45 141 142 206 208 209 396 578 588 594", "to_the_nearest_spectators_Å": ["Cl1–F(l) 3.29", "Cl4–F(l) 3.39", "Cl5–F(l) 3.45"], "structure_Å": "Cl1 0.00 0.00 3.16; Si2 -1.80 -0.27 4.09; Cl3 -1.48 -0.90 6.00; Cl4 -2.82 1.49 4.11; Cl5 -2.88 -1.69 3.10; F(l) 1.40 -1.72 0.74; F(l) -4.56 0.67 1.33; F(l) -1.06 -1.68 0.17"}, "doubts": ["Some of these results are doubtful; see the notes after them."], "notes_on_the_results": {"doubts": ["SiCl4*, with the layer, moves an atom of the slab by about 2.18 Å, so it doesn't simply lie on the face as that was cut.", "In rev-vdW-DF2 3 of 5 starts of SiCl4* didn't stay as they were. The lowest of those moved an atom of the surface by 2.4 Å, 0.38 eV below the given state, which may be short-lived."]}, "run_times": ["a search for a fragment's layers with the learned potential PET-MAD (84 atoms): 1,757 s on 16 vCPUs (AMD EPYC).", "anneals by molecular dynamics, and relaxations with a learned potential, and not DFT (76 atoms): 115 s on one shared H100.", "relaxations with a learned potential, and not DFT, 2 runs (76 to 81 atoms): 3 s each on one shared H100.", "rev-vdW-DF2 relaxation of a slab in our DFT code, 10 runs (76 to 81 atoms): 64 to 234 s each on 16 vCPUs (AMD EPYC, Intel Xeon).", "rev-vdW-DF2 single point on a slab in our DFT code, with a search for lower electronic states, 7 runs (76 to 81 atoms): 19 to 320 s each on 16 vCPUs (AMD EPYC, Intel Xeon).", "a search for a fragment's poses with the learned potential PET-MAD (69 atoms): 514 s on 16 vCPUs (AMD EPYC).", "a search for a fragment's poses among spectators with the learned potential PET-MAD (81 atoms): 583 s on 16 vCPUs (AMD EPYC).", "r²SCAN+rVV10 single point on a slab in our DFT code, with a search for lower electronic states, 3 runs (76 to 81 atoms): 122 to 163 s each on 16 vCPUs (AMD EPYC).", "optB88-vdW single point on a slab in our DFT code, with a search for lower electronic states, 3 runs (76 to 81 atoms): 36 to 52 s each on 16 vCPUs (AMD EPYC, Intel Xeon).", "RPBE single point on a slab in our DFT code, with a search for lower electronic states, 3 runs (76 to 81 atoms): 28 to 41 s each on 16 vCPUs (AMD EPYC).", "rev-vdW-DF2 force constants of an adsorbate by finite differences in our DFT code (81 atoms): 309 s on 16 vCPUs (AMD EPYC)."]}